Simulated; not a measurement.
{"formula": "Sr5CaAl2O8F2", "space_group": "Fmm2", "property": "point defect", "of": {"defect": "O vacancy", "site": ["O", "8c", 0, 0.1471, 0.4831]}, "method": {"name": "DD-RSH-CAM supercell at one k-point, with the atoms held where r²SCAN left them after a search in PBEsol, and corrected for its size", "program": "VASP 6.6.1, with our DFT code for the band gap and the permittivities, and pydefect 0.10.1 for the correction", "known_error": "Seven anion vacancies' levels were 0.2 eV from measured ones on average."}, "notes": ["Only the nearest neighbours are listed, so longer bonds may be left out.", "In our tests on nine oxides of Zn, Cd or main-group metals, DD-RSH-CAM's gap was always wider than the measured one, by 0.7 eV on average. So this gap may be too wide, and levels may lie nearer one edge or both than is given.", "The remaining notes are on the crystal's structure and ground state.", "The gap in r²SCAN is typically 20 to 30% too narrow, by our tests."], "caution": "Some of these results are doubtful; see the notes after them.", "structure": {"cell": {"a": 9.514, "b": 11.077, "c": 9.41}, "sites": [["Sr", "4a", 0, 0, 0], ["Sr", "8b", 0.25, 0.25, 0.0903], ["Sr", "8d", 0.1678, 0, 0.3359], ["Ca", "4a", 0, 0, 0.6623], ["Al", "8c", 0, 0.2497, 0.3366], ["O", "8c", 0, 0.1471, 0.4831], ["O", "8c", 0, 0.1466, 0.1934], ["O", "16e", 0.1418, 0.1473, 0.8327], ["F", "8d", 0.2441, 0, 0.5872]], "relaxed_in": "r²SCAN", "starting_structure": "a calculated one from the Materials Project"}, "values": {"host_band_gap_eV": 7.8, "stable_charges": [2, 0], "further_charges_may_be_stable": true, "transition_levels": [{"charges": "+2/0", "above_valence_band_eV": 4.72, "below_conduction_band_eV": 3.09}]}, "ground_state": {"method": "r²SCAN", "program": "our DFT code", "energy_above_hull_meV_per_atom": 9, "magnetic_order": "none"}, "notes_on_the_results": {"notes": ["Charges from +2 to 0 were calculated, in a supercell of 72 atoms whose images lie 9.5 Å apart. There, at one mean-value k-point, away from Γ, VASP relaxed eight defect structures with PBEsol, and then, with r²SCAN, the best at each charge that the defect held. A relaxation stops, often at its first step in the second functional, once it is predicted to gain under 4 meV more in the first or 8 meV in the second, and that gain is counted. One that runs out of steps may have up to 50 meV left. The size correction (after Kumagai and Oba) uses a static permittivity of 16.1 to 17.1 by axis. Of three sites it is on the one that is lowest at a charge of +2, by 0.43 and 0.65 eV in PBEsol. Its other charges were started only there, and on another site its levels may differ.", "VASP then ran DD-RSH-CAM on three of the defect's structures and on the perfect cell, with the atoms held. Those are the states that were stable in r²SCAN or might become so, and the hybrid hasn't tested any other charge. The valence-band top is the perfect cell's highest level, moved by r²SCAN's step from its k-point to the true top, and the gap of 7.8 eV is DD-RSH-CAM's by our DFT code. DD-RSH-CAM's share of exact exchange falls from 100% at short range to 31% at long range, which is the inverse of the crystal's electronic permittivity, and is half way between at 0.3 Å.", "As the Fermi level rises through the gap, the defect's charge goes from +2 to 0. (+2/0) lies 4.72 eV above the valence-band top and 3.09 eV below the conduction-band bottom. It takes more than one electron at once, but there the charge +1 lies 0.07 eV higher, so near that a negative U isn't shown. No negative state was found to be stable in the gap.", "Counting from the valence-band top, the study from r²SCAN's energies, in HSE06's gap of 6.0 eV, has (+2/+1) at 3.32 eV; (+1/0) at 3.41 eV. That puts (+2/+1) 2.68 eV and (+1/0) 2.58 eV below HSE06's conduction-band bottom.", "At a charge of +2, one Al atom nearby moves 1.1 Å away from the site, and then has 4 O at 1.71 to 1.93 Å. At a charge of 0, its nearest Al (at first 1.79 Å away) moves about 0.05 Å inwards.", "No run was made at a negative charge, since the search stops where PBEsol shows no level of the defect's own for more electrons, so such a state isn't ruled out."]}, "run_times": {"this_property": ["Our DFT code, r²SCAN DFPT permittivity and Born charges with their ground state (18 atoms, 36 k-points, further k-points of its own for the field's response): 16 s on 16 vCPUs (AMD EPYC).", "Our DFT code, RPA@r²SCAN dielectric matrix at one q-point with its ground state (18 atoms, 4 k-points, 1,034 empty bands, 150 eV screening cutoff): 51 s on 16 vCPUs (Intel Xeon).", "Our DFT code, DD-RSH-CAM single point (18 atoms, 3×3×3 k-mesh): 36 s on 16 vCPUs (Intel Xeon).", "Our DFT code, DD-RSH-CAM's screened stand-in single point with band energies (18 atoms, 3×3×3 k-mesh, bands at 2 k-points): 70 s on 16 vCPUs (Intel Xeon).", "Our DFT code, r²SCAN single point (18 atoms, 36 k-points): 14 s on 4 vCPUs (Intel Xeon).", "Our DFT code, HSE06 single point with band energies (18 atoms, 3×3×3 k-mesh, bands at 2 k-points): 69 s on 16 vCPUs (Intel Xeon).", "Our DFT code, r²SCAN single point with band energies (18 atoms, 75 k-points, bands at 4 k-points): 16 s on 4 vCPUs (Intel Xeon).", "Our DFT code, r²SCAN DFPT Γ-point phonons, permittivity and Born charges with their ground state (18 atoms, 36 k-points, further k-points of its own for the field's response): 35 s on 16 vCPUs (AMD EPYC).", "pydefect, finite-size charge corrections, 10 runs: 2 to 4 s each on 4 vCPUs (AMD EPYC), summing to 26 s.", "Its runs, timed or not, include those on the perfect crystal, and the semilocal search for the defect's structures."]}}